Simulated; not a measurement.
{"formula": "NiPt3", "space_group": "R-3m", "property": "relaxed structure and formation energy", "method": {"name": "r²SCAN", "program": "our DFT code", "known_error": "On magnetic metals in our tests, it missed measured formation enthalpies by 0.08 eV per atom and volumes by 2% on average. Its competing phases and elements may have used one too. Put on one zero, their energies agreed within 0.13 meV per atom in nine of ten, but about one magnetic run in fifty ended in another state."}, "notes": ["A learned potential took the relaxation's first steps, and DFT finished it. No distortion of lower symmetry was looked for, except any that an order of spins or orbitals brings, so the crystal may be unstable against one.", "The values with spin–orbit coupling rest on a further run, with no atom moved and the spins started along c. All the others leave it out. In our tests on six compounds, our DFT code and VASP differed by 0.01 eV per atom on average in the coupling's effect on the formation energy.", "The hull is built from a list of measured and predicted phases of these elements, in the same method. Most of those were relaxed by a learned potential and then loosely by DFT, which in a few left the potential's cell as it was.", "In our tests the cohesive energies of 22 transition metals missed by 0.4 eV per atom on average, and a compound carries its elements' errors in proportion.", "The states at the Fermi level are averaged over about 0.1 eV.", "A label such as Pt1 counts that element's sites, in the structure's order.", "The formation energy is relative to ferromagnetic fcc Ni and fcc Pt.", "r²SCAN can give a metal moments that are too large, or that the real one lacks, and can choose the wrong order."], "caution": "Some of these results are doubtful; see the notes after them.", "structure": {"cell": {"a": 2.737, "c": 26.672}, "sites": [["Ni", "3a", 0, 0, 0], ["Pt", "3b", 0, 0, 0.5], ["Pt", "6c", 0, 0, 0.2565]], "relaxed_in": "r²SCAN", "before_relaxation": {"source": "a calculated one from the Alexandria database", "space_group": "R-3m", "cell": {"a": 2.766, "c": 26.681}, "sites": [["Ni", "3a", 0, 0, 0], ["Pt", "3b", 0, 0, 0.5], ["Pt", "6c", 0, 0, 0.2559]]}}, "values": {"formation_energy_eV_per_atom": -0.098, "energy_above_hull_meV_per_atom": 3, "cohesive_energy_eV_per_atom": 5.52, "band_gap_eV": 0.0, "states_at_fermi_level_per_eV_per_atom": 0.77, "unenhanced_sommerfeld_coefficient_mJ_per_K2_per_mol_of_atoms": 1.82, "density_g_per_cm3": 18.54, "volume_Å3_per_atom": 14.42, "magnetic_order": "ferromagnetic", "kind_of_order_is_decided_in_this_method": false, "net_moment_μB_per_formula_unit": 1.71, "formation_energy_with_spin_orbit_eV_per_atom": -0.086, "band_gap_with_spin_orbit_eV": 0.0, "states_at_fermi_level_with_spin_orbit_per_eV_per_atom": 0.76, "dimensions_of_bonding": 3, "is_polar": false, "nearest_neighbours_Å": {"Ni–Pt": 2.59, "Pt–Pt": 2.74}, "neighbours": {"Ni": "6 Pt at 2.59 Å and 6 Ni at 2.74 Å [cuboctahedron]", "Pt1": "12 Pt (6 at 2.74 and 6 at 2.87 Å) [cuboctahedron]", "Pt2": "3 Ni at 2.59 Å and 9 Pt (6 at 2.74 and 3 at 2.87 Å) [cuboctahedron]"}, "lowest_mixture_of_other_formulas": [{"formula": "Ni2Pt7", "space_group": "P-31m", "share_of_atoms": 0.75, "formation_energy_eV_per_atom": -0.093, "structure_is_from": "Alexandria"}, {"formula": "NiPt2", "space_group": "I4/mmm", "share_of_atoms": 0.25, "formation_energy_eV_per_atom": -0.125, "structure_is_from": "Alexandria"}], "energy_above_that_mixture_meV_per_atom": 3}, "notes_on_the_results": {"notes": ["Another structure of this formula, one from the Materials Project in space group Pm-3m, lies 10 meV per atom above the crystal.", "The relaxed crystal is itself among the listed phases, one built by analogy with a form of CoPt₃.", "The magnetic order is undecided, since the lowest states are too close to rank with confidence."]}, "run_times": {"relaxation_and_ground_state": ["The learned potential PET-OMat, first guess at the structure, which DFT may not use (4 atoms): 6 s on 4 vCPUs (AMD EPYC).", "Our DFT code, r²SCAN single point, 6 runs: from 8 s (4 atoms, 169 k-points, spin-polarised) to 19 s (8 atoms, 392 k-points, spin-polarised, light settings) on 4 vCPUs (AMD EPYC), summing to 74 s.", "Our DFT code, r²SCAN single point, 6 runs (spin-polarised): from 10 s (8 atoms, 392 k-points, light settings) to 35 s (16 atoms, 400 k-points, light settings) on 16 vCPUs (AMD EPYC), summing to 2.3 min.", "Our DFT code, r²SCAN relaxation (4 atoms, 784 k-points, spin-polarised, 6 steps): 23 s on 4 vCPUs (AMD EPYC).", "Our DFT code, r²SCAN relaxation (4 atoms, 3,456 k-points, spin-polarised, 5 steps): 31 s on 16 vCPUs (AMD EPYC).", "Our DFT code, r²SCAN single point with band energies (4 atoms, 3,456 k-points, bands at 338 k-points, spin-polarised): 17 s on 16 vCPUs (AMD EPYC).", "Our DFT code, r²SCAN single point with density of states (4 atoms, 2,646 k-points, spin-polarised): 11 s on 16 vCPUs (AMD EPYC).", "Our DFT code, r²SCAN+SOC single point with density of states (4 atoms, 2,646 k-points): 90 s on 16 vCPUs (AMD EPYC).", "Together these used 83 vCPU-minutes."]}}